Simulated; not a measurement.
{"formula": "RbZnI3", "space_group": "Cmc2_1", "property": "orbital make-up of the electronic states", "method": {"name": "r²SCAN+rVV10, with Löwdin's projections of the states", "program": "our DFT code", "known_error": "In our tests on 61 crystals, our DFT code and VASP agreed within 0.05 eV on a centre and 1 point on a share nine times in ten, but another choice of orbitals often changes a share by 10 to 60% of itself, and typically moves a centre by 0.1 eV, or by 0.3 for an early metal's d and 0.7 for a metal's p."}, "notes": ["Our DFT code projects the states on free atoms' orbitals, made orthogonal by Löwdin's method, and our own script averages over energy, so counts and shares are approximate.", "A shell's centre is the mean energy of the middle 80% of its filled states, over all its element's atoms, and its marks are the means around their 10% and 90% points. Its count includes its share of the bonds, so a formally empty shell has one too.", "In our tests against measurement (in arXiv:1505.05245 and arXiv:2007.11150), r²SCAN put the d states of Zn and Cd 1.6 to 3.2 eV too high.", "Energies are from the valence-band top, and states are counted down to −17 eV. A shell may have gaps between its marks, so its centre is a mean and needn't be a level. Weight in a distant band can pull a mark far out, and the centre too.", "The shares of the highest filled and the lowest empty state are means over any states that are degenerate with them. Those within 0.3 eV can differ, since a flatter band nearby can outweigh that state.", "These states are calculated without spin–orbit coupling, which would split I 5p and Rb 4p.", "The remaining notes are on the crystal's structure and ground state.", "The gap of a halide in r²SCAN+rVV10 is typically 25 to 35% too narrow, by our tests.", "With spin–orbit coupling a gap in r²SCAN+rVV10 is usually too narrow, so it needn't be nearer the real one than the gap without."], "caution": "Some of these results are doubtful; see the notes after them.", "structure": {"cell": {"a": 8.318, "b": 14.481, "c": 6.765}, "sites": [["Rb", "4a", 0, 0.1384, 0], ["Zn", "4a", 0, 0.4264, 0.124], ["I", "4a", 0, 0.4002, 0.5131], ["I", "8b", 0.2317, 0.145, 0.51]], "relaxed_in": "r²SCAN+rVV10", "starting_structure": "a calculated one from the Open Quantum Materials Database"}, "values": {"filled_shells": {"Rb 4p": {"electrons_per_atom": 6.0, "centre_eV": -10.22, "lower_mark_eV": -10.3, "upper_mark_eV": -10.2}, "Zn 3d": {"electrons_per_atom": 10.0, "centre_eV": -6.06, "lower_mark_eV": -6.2, "upper_mark_eV": -6.0}, "I 5p": {"electrons_per_atom": 5.6, "centre_eV": -1.28, "lower_mark_eV": -3.2, "upper_mark_eV": -0.3}}, "shares_within_0.3_eV_of_the_valence_band_top_percent": {"I 5p": 98, "Zn 3d": 1, "the rest": 1}, "shares_within_0.3_eV_of_the_conduction_band_bottom_percent": {"I 5p": 27, "the rest": 73}, "shares_of_the_highest_filled_state_percent": {"I 5p": 97, "Zn 3d": 2, "the rest": 1}, "shares_of_the_lowest_empty_state_percent": {"I 5p": 20, "the rest": 80}}, "ground_state": {"method": "r²SCAN+rVV10", "program": "our DFT code", "energy_above_hull_meV_per_atom": 20, "magnetic_order": "none"}, "notes_on_the_results": {"notes": ["The highest energy at which Rb 4p holds most of the states is −10.12 eV, and the next band begins 3.90 eV above that.", "The rest of the states lies in shells that aren't named, such as most elements' outer s, or in no orbital, as between the atoms. At the conduction-band bottom it is so large that the named shells are a poor description. Most metals' empty p shells aren't projected on, so their neighbours' counts and shares take in part of that weight.", "The remaining notes are on the crystal's structure and ground state.", "The crystal's relaxation moved far from the starting structure.", "The crystal's relaxation began in space group P2_1 with 10 atoms in the primitive cell, and ended within 0.03 Å of the higher symmetry of space group Cmc2_1."]}, "run_times": {"this_property": ["Our DFT code, r²SCAN+rVV10 single point with density of states (10 atoms, 4×4×4 k-mesh, 8×8×8 k-mesh for the density of states): 71 s on 16 vCPUs (AMD EPYC)."]}}